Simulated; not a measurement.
{"property": "capture of carriers at a defect's level", "host": "monoclinic HfO₂", "formula": "HfO2", "space_group": "P2_1/c", "defect": "Mg on a site of Hf next to Zr on a site of Hf", "symbol": "Mg_Hf–Zr_Hf", "level": "(-1/-2)", "series": ["Capture at the levels of Mg_Hf–Zr_Hf in monoclinic HfO₂", "Capture at the (-1/-2) level of Mg_Hf in monoclinic HfO₂, alone and with a neighbouring defect", "Capture at the (-1/-2) level of Zr_Hf in monoclinic HfO₂, alone and with a neighbouring defect"], "method": "Every value is calculated by DFT, and not measured, in our plane-wave PAW DFT code. Each is under its method's name: the screened hybrid HSE06; DD-r²SCAN, which is r²SCAN with a share of 1/ε∞ = 0.22 of unscreened exact exchange; the middle-range hybrid HISS; or plain r²SCAN, whose gap is too narrow. The cell has 144 sites, on r²SCAN's lattice, with one mean-value k-point and smooth cutoffs centred on 510 eV (HSE06 and HISS) and 540 eV (DD-r²SCAN and r²SCAN). Each charge's start came from a search of many sites, shapes and spins in r²SCAN and HSE06, on an earlier build. HSE06 relaxed those starts. To find two states that a downhill path joins, one charge's structure is then given the other charge and relaxed. Each method relaxed both states at those spins, and followed each along the line through the minima, with closed shells kept unpolarised. Lower electronic states were searched for at both minima's structures, and not at the other points. The points take a looser SCF tolerance than the default, which moved a test's energy by under 0.2 meV. Where the carrier leaves its orbital on the defect, the difference of the two curves is extended as a straight line. Levels have Kumagai and Oba's correction (Phys. Rev. B 89, 195205), and count from that method's own band edges. The ions beyond the cell are added, as a second vibration that a point charge displaces, to the relaxation energies, Huang–Rhys factors, light, barriers and cross-sections. Cross-sections follow Alkauskas, Yan and Van de Walle (Phys. Rev. B 90, 075202), on each method's anharmonic curves. All take HSE06's electron–phonon coupling with the bands within 26 meV of the edge, uncorrected for the cell's charge, and a point charge's Sommerfeld factor at HSE06's harmonic mean mass. That analysis is by our own code. There is no spin–orbit coupling, dispersion term, vibrational entropy or narrowing of the gap by vibrations.", "lab_check": {"result": "This kind missed most of the marks that were set before it was compared with measurements. Only its levels passed. The figures are HSE06's, mostly for Si, Ge and GaN, and no gate oxide or silicon nitride was checked.", "levels": "Passed in HSE06 and DD-r²SCAN, and missed in the other two. 55 of 57 were found, and missed by 0.13 eV on average (10% of the gap), and by up to 0.67. DD-r²SCAN's missed by 0.13, HISS's by 0.18 and r²SCAN's by 0.28. Differences within a host missed by 0.14 eV, which is 90% of their mean size, though those over 0.2 eV had the right sign in 93% of pairs. The only three in oxides (Ga₂O₃ and ZnO) were all about 0.4 eV too shallow (34 to 71% of their depth). HSE06's gaps of GaN and AlN are 8% too narrow, and the other hybrids' 5 to 16% too wide. Oxides' gaps may be further off.", "relaxation_energies": "Missed. 20 were too large by 0.17 eV on average (53% of the measured mean), as an offset and not a factor, and the other hybrids' were larger still. In GaN about 0.07 eV of that comes from how the measured ones are defined. Changes within a host were good to 28%, and those over 0.1 eV had the right sign in 96% of pairs. Ten phonon energies were 37% too low, largely as they leave out the ions beyond the cell.", "light": "Missed. All 16 energies were too low, by 0.45 eV on average (17%; DD-r²SCAN's missed by 12% and HISS's by 11%) and by up to 1.3 in ZnO, though changes over 0.2 eV within a host all had the right sign. Ten widths in GaN were within 11% on average, but their order was unreliable.", "cross_sections": "Missed badly. 30 of 44 got a value. The 16 that release under three times their relaxation energy were off by a median factor of 10, and by up to 10⁵. The other 14 were off by a median factor of about 6,000, and by up to 10¹⁰ or more, nearly all too low, as were all 7 at attractive centres.", "barriers": "Missed. The cross-sections' own had a value for only 11, which missed by 0.02 eV on average, or as much as their size. Of the 16 classical barriers on the curves, 8 were under 0.1 eV, and the rest were 0.12 to 2.3 eV. So a high barrier or a small cross-section here doesn't show that the real capture is slow."}, "known_error": "A random sample, of 69 levels of 25 defects, was repeated in HSE06 in a cell about twice as large, at one k-point. In gaps over 2 eV the levels moved by 0.3% of the gap on average, the relaxation energies by 1.5% of their mean and the barriers by 5% of theirs. In narrower gaps those were 1.3%, 7% and 27%, the last mostly in a few cases. Cross-sections typically moved under twofold, but at worst by over 10⁵ (in Ge). By the later, fuller set of those repeats, about one in nine distances between the minima, and one in seven Huang–Rhys factors, moved by 10% or more. Searching 26 crossings in all coordinates changed their barriers by about 20% of their mean, and lowered 5 by over 0.1 eV. In a small cell, VASP's HSE06 repeated 172 sums of the two relaxation energies to 0.3% of their mean in the wider gaps, and to 0.5% in the narrower. In one more it ended in another electronic state, and was 55% higher. A barrier that rests on an extended curve is rough. Searching 61 defects again, with three times the random moves, found a lower state at 7 of their 183 stable charges (4%).", "definitions": "Q is the mass-weighted distance along the straight line from the higher charge's minimum (x = 0) to the lower's (x = 1). A charge's relaxation energy is its energy at the other's structure above its own minimum. Its phonon energy is from the cell's curvature along Q about that minimum, and its Huang–Rhys factor counts the phonons in its relaxation. A barrier on the curves is the least classical energy at which the two states meet, with the carrier at its band's edge. Tunnelling or a crossing off the line can make a real activation energy far lower, and a repulsive centre's field adds to it. Marcus's is (released − λ)²/4λ, for the mean relaxation energy λ, where the two are within twofold. A capture is inverted if it releases more than the final charge's relaxation energy. Light's energies are vertical ones, between the level and that band's edge. They're given where they lie in the gap and both charges keep the carrier on the defect, and don't show that it glows. A width is at half height, for a Gaussian. It takes one vibration along the line for all those in the cell, and so is narrower than they would give wherever soft and stiff ones both take part. A cross-section is for direct capture by many phonons alone, into one final structure, and is the coefficient over √(3kT/m), with the density-of-states mass. It leaves out capture through excited or hydrogen-like states, other vibrations, Auger capture and light, so a real one can be far larger. The carrier is taken to be in its band, though many oxides trap holes by themselves. A host's atom between the sites, with an empty site beside it, has sometimes just swung aside by about 1 Å, with its bonds whole. A small v is a vacancy.", "notes_with_values_in_HSE06_unless_they_name_another_method": ["In this host HSE06 traps a hole with no defect, about 0.11 eV from its band's edge. So a defect binds one only by as much as its level is deeper than that.", "Some of these results are doubtful; see the notes after them."], "band_gap_eV": {"HSE06": 5.72, "DD-r²SCAN": 6.58, "HISS": 6.58, "r²SCAN": 4.59}, "level_above_valence_band_eV": {"HSE06": 1.04, "DD-r²SCAN": 1.55, "HISS": 1.62, "r²SCAN": 0.37}, "distance_between_the_minima_u½Å": {"HSE06": 3.12, "DD-r²SCAN": 3.21, "HISS": 3.26, "r²SCAN": 2.46}, "longest_move_of_an_atom_Å": {"HSE06": 0.17, "DD-r²SCAN": 0.17, "HISS": 0.17, "r²SCAN": 0.13}, "part_of_each_relaxation_energy_from_ions_beyond_the_cell_eV": 0.28, "states": [{"charge": -1, "net_spin_μB": 1, "structure_in_HSE06": "One Mg lies on a 7-fold site of Hf, with 7 O at 2.01 to 2.54 Å. One Zr lies on a 7-fold site of Hf, with 7 O at 1.97 to 2.31 Å. Those two atoms are 3.79 Å apart.", "relaxation_is_a_rough_one_from_an_extended_curve_in": "HSE06, DD-r²SCAN and r²SCAN", "relaxation_energy_eV": {"HSE06": 1.08, "DD-r²SCAN": 1.32, "HISS": 1.46, "r²SCAN": 0.77}, "phonon_energy_meV": {"HSE06": 29, "DD-r²SCAN": 30, "HISS": 31, "r²SCAN": 21}, "Huang_Rhys_factor": {"HSE06": 31.0, "DD-r²SCAN": 38.0, "HISS": 42.0, "r²SCAN": 26.0}}, {"charge": -2, "net_spin_μB": 0, "structure_in_HSE06": "One Mg lies on a 7-fold site of Hf, with 7 O at 2.02 to 2.48 Å. One Zr lies on a 7-fold site of Hf, with 7 O at 1.96 to 2.32 Å. Those two atoms are 3.80 Å apart.", "relaxation_energy_eV": {"HSE06": 1.4, "DD-r²SCAN": 1.48, "HISS": 1.56, "r²SCAN": 1.0}, "phonon_energy_meV": {"HSE06": 33, "DD-r²SCAN": 33, "HISS": 34, "r²SCAN": 33}, "Huang_Rhys_factor": {"HSE06": 38.0, "DD-r²SCAN": 40.0, "HISS": 41.0, "r²SCAN": 25.0}}], "electron_capture": {"reaction": "Mg_Hf–Zr_Hf(-1) + e⁻ → Mg_Hf–Zr_Hf(-2)", "centre": "repulsive", "energy_released_eV": {"HSE06": 4.68, "DD-r²SCAN": 5.03, "HISS": 4.95, "r²SCAN": 4.22}, "barrier_on_the_curves_eV": {"DD-r²SCAN": "over 2.5"}, "Marcus's_barrier_eV": {"HSE06": 2.4, "DD-r²SCAN": 2.36, "HISS": 1.96, "r²SCAN": "over 2.5"}, "emitted_light_eV": {"HSE06": 3.28, "DD-r²SCAN": 3.55, "HISS": 3.39, "r²SCAN": 3.22}, "its_width_at_0_K_eV": {"HSE06": 0.56, "DD-r²SCAN": 0.57, "HISS": 0.58, "r²SCAN": 0.55}, "absorbed_light_that_frees_the_carrier_eV": {"HISS": 6.41}, "doubts_on_the_cross_section": "In HSE06 the capture releases over three times its relaxation energy, where one vibration gives far too little, and other routes usually take over. The coupling along the line is very weak, as it is where symmetry forbids it, so other vibrations, or a band just past the edge, may carry the capture.", "direct_multiphonon_cross_section_at_300_K_cm²": {"HSE06": "under 1e-24", "DD-r²SCAN": "under 1e-24", "HISS": "under 1e-24", "r²SCAN": "under 1e-24"}, "in_HSE06": {"coupling_eV_per_u½Å": 0.0013, "coupling_taken_at": "Mg_Hf–Zr_Hf(-1)", "Sommerfeld_factor_at_300_K": 0.009}}, "hole_capture": {"reaction": "Mg_Hf–Zr_Hf(-2) + h⁺ → Mg_Hf–Zr_Hf(-1)", "centre": "attractive", "energy_released_eV": {"HSE06": 1.04, "DD-r²SCAN": 1.55, "HISS": 1.62, "r²SCAN": 0.37}, "barrier_rests_on_an_extended_curve_in": "HSE06, DD-r²SCAN, HISS and r²SCAN", "barrier_on_the_curves_eV": {"HSE06": 0.0, "DD-r²SCAN": 0.01, "HISS": 0.0, "r²SCAN": 0.05}, "Marcus's_barrier_eV": {"HSE06": 0.01, "DD-r²SCAN": 0.0, "HISS": 0.0, "r²SCAN": 0.08}, "emitted_light_eV": {"HISS": 0.16}, "absorbed_light_that_frees_the_carrier_eV": {"HSE06": 2.44, "DD-r²SCAN": 3.03, "HISS": 3.18, "r²SCAN": 1.36}, "doubts_on_the_cross_section": "A value over 1.4e-14 cm² passes what s-wave scattering allows at 300 K, so it only shows that the capture is very fast.", "direct_multiphonon_cross_section_at_300_K_cm²": {"HSE06": 3.8e-12, "DD-r²SCAN": 2.7e-12, "HISS": 3.3e-12, "r²SCAN": 3.4e-13}, "its_range_among_the_hybrids_in_decades": 0.1, "in_HSE06": {"coupling_eV_per_u½Å": 0.057, "coupling_taken_at": "Mg_Hf–Zr_Hf(-1)", "Sommerfeld_factor_at_300_K": 30.0, "coefficient_at_300_K_cm³_per_s": 2.5e-05, "cross_section_cm²": {"150 K": 8.7e-12, "450 K": 2.2e-12}, "its_activation_energy_near_300_K_eV": -0.03}}, "agreement_between_methods": {"the_level_lies": {"in the gap's lower half": "HSE06, DD-r²SCAN, HISS and r²SCAN"}, "the_lower_barrier_on_the_curves_is": {"the hole's": "HSE06, DD-r²SCAN, HISS and r²SCAN"}, "the_electron's_capture_is": {"inverted": "HSE06, DD-r²SCAN, HISS and r²SCAN"}, "the_hole's_capture_is": {"not inverted": "HSE06 and r²SCAN", "inverted": "DD-r²SCAN and HISS"}, "range_of_λ_among_the_hybrids_as_percent_of_its_mean": 20}, "atoms_in_HSE06": {"orbital_that_takes_the_carrier": "By Löwdin's projections at x = 0.5 and one k-point, which can make like atoms differ, it has 66% on O8 (mostly p) and 6% on O13 (mostly p), and 4% on the half of the atoms that is furthest from the defect.", "bonds_and_near_distances_that_change_most_Å_from_-1_to_-2": ["Hf2–O8 2.167 → 1.988", "Hf1–O8 2.230 → 2.061", "O4–Mg1 2.130 → 2.273", "Hf2–O15 2.192 → 2.315", "Hf2–O16 2.096 → 2.214", "O8–Mg1 2.163 → 2.071"], "columns": "atom | place at x = 0, in Å from the defect's middle | move to x = 1, in Å | moments at x = 0 and 1, in μB | Bader charges likewise", "nearest_atoms": ["Mg1 | -1.44 -1.20 0.27 | 0.08 -0.11 -0.06 | 0.01 0.00 | 1.77 1.77", "Zr1 | 1.44 1.20 -0.27 | 0.00 0.00 0.00 | 0.00 0.00 | 2.71 2.70", "O1 | 0.34 -0.27 0.43 | 0.00 0.02 0.02 | 0.02 0.00 | -1.37 -1.38", "O2 | -0.27 2.32 -0.57 | 0.01 0.01 -0.01 | 0.00 0.00 | -1.36 -1.36", "O3 | -0.66 -2.05 2.06 | -0.01 0.03 0.04 | 0.02 0.00 | -1.37 -1.38", "O4 | -2.56 0.24 1.37 | 0.00 0.00 -0.01 | 0.00 0.00 | -1.43 -1.42", "O5 | 0.73 0.58 -2.20 | 0.00 0.00 0.00 | 0.00 0.00 | -1.35 -1.36", "O6 | -2.12 0.12 -1.29 | 0.01 -0.01 -0.01 | 0.00 0.00 | -1.43 -1.43", "O7 | 2.12 2.70 1.13 | 0.00 0.00 0.00 | 0.00 0.00 | -1.41 -1.41", "O8 | -0.23 -2.78 -0.57 | -0.04 -0.10 -0.02 | 0.81 0.00 | -0.85 -1.39", "O9 | 3.04 0.10 -1.27 | 0.00 0.01 0.00 | 0.00 0.00 | -1.41 -1.41", "O10 | -3.04 -2.48 1.15 | 0.00 -0.01 0.01 | 0.00 0.00 | -1.44 -1.44", "O11 | 2.65 0.18 1.36 | 0.01 0.01 0.00 | 0.00 0.00 | -1.41 -1.41", "O12 | 2.57 2.80 -1.50 | 0.00 0.01 0.00 | 0.00 0.00 | -1.41 -1.41", "Hf1 | -1.05 -3.53 -2.50 | 0.04 0.05 0.08 | 0.01 0.00 | 2.76 2.76", "O13 | 0.17 -2.02 -3.13 | 0.02 0.01 -0.07 | 0.04 0.00 | -1.35 -1.36", "Hf2 | 1.55 -3.99 -0.28 | -0.15 0.07 -0.02 | 0.01 0.00 | 2.75 2.75", "O14 | 0.26 -5.37 0.45 | 0.04 -0.11 -0.02 | 0.03 0.00 | -1.35 -1.37", "O15 | 2.61 -5.01 1.34 | -0.01 0.01 0.02 | 0.00 0.00 | -1.41 -1.41", "O16 | 3.05 -5.08 -1.26 | -0.02 0.01 -0.01 | 0.00 0.00 | -1.41 -1.42"]}, "curves_in_HSE06": {"columns": "x | Q in u½Å | the cell's energy in eV above its own minimum, of Mg_Hf–Zr_Hf(-1) | of Mg_Hf–Zr_Hf(-2). Brackets mark a point that the curve leaves out, as one charge's electrons are changing their state there or before it, and a dash one that wasn't obtained.", "points": ["-1.61 | -5.03 | 2.604 | 6.786", "-1.19 | -3.71 | 1.402 | 4.868", "-0.78 | -2.44 | 0.602 | 3.313", "-0.39 | -1.21 | 0.146 | 2.071", "0.00 | 0.00 | 0.000 | 1.115", "0.25 | 0.78 | 0.060 | 0.643", "0.50 | 1.56 | 0.230 | 0.293", "0.75 | 2.34 | 0.473 | 0.075", "1.00 | 3.12 | (0.663) | 0.000", "1.34 | 4.19 | (0.859) | 0.153", "1.67 | 5.23 | (1.310) | 0.617", "2.00 | 6.25 | – | 1.419", "2.33 | 7.27 | – | 2.622"]}, "host_crystal": {"primitive_cell_Å": ["5.1136 0.0000 -0.0068", "0.0000 5.1816 0.0000", "-0.8647 0.0000 5.2237"], "supercell_matrix": [[-1, 2, -1], [1, 2, 1], [2, -1, -1]], "nearest_image_Å": 12.4, "means_over_directions_in_r²SCAN": {"optical_permittivity": 4.55, "static_permittivity": 17.6, "mean_longitudinal_optical_phonon_meV": 83}, "masses_of_one_band_and_valley_in_HSE06": {"electron": {"density_of_states": 1.6, "harmonic_mean": 1.3}, "hole": {"density_of_states": 3.1, "harmonic_mean": 2.7}}}, "notes_on_the_results": {"notes_with_values_in_HSE06_unless_they_name_another_method": ["Mg_Hf–Zr_Hf(-1) is never the lowest charge (a negative U), by at least 0.30 eV: 0 and -2 are equal at 1.32 eV from the valence band's edge.", "In HISS the curves leave out one or more points at or between the minima, from where the energy or slope breaks from their trend, so barriers beyond that are less sure."]}, "run_times": ["HSE06 relaxation and search for lower electronic states in our DFT code, 3 runs (144 atoms): 29 to 47 s each on one H100.", "HSE06 in our DFT code: both charges' relaxations, the points of both curves, and the searches for lower electronic states (144 atoms): 246 s on one H100.", "HSE06 relaxation of the perfect supercell, and band edges in the primitive cell, in our DFT code (144 atoms): 19 s on one H200.", "HSE06 electron–phonon couplings with the band edges in our DFT code (144 atoms): 183 s on one H100.", "DD-r²SCAN in our DFT code: both charges' relaxations, the points of both curves, and the searches for lower electronic states (144 atoms): 295 s on one H100.", "DD-r²SCAN relaxation of the perfect supercell, and band edges in the primitive cell, in our DFT code (144 atoms): 17 s on one H200.", "HISS in our DFT code: both charges' relaxations, the points of both curves, and the searches for lower electronic states (144 atoms): 388 s on one H100.", "HISS relaxation of the perfect supercell, and band edges in the primitive cell, in our DFT code (144 atoms): 49 s on one H200.", "r²SCAN in our DFT code: both charges' relaxations, the points of both curves, and the searches for lower electronic states (144 atoms): 1,183 s on 32 vCPUs (Intel Xeon 6975P-C).", "r²SCAN relaxation of the perfect supercell, and band edges in the primitive cell, in our DFT code (144 atoms): 20 s on 32 vCPUs (AMD EPYC)."]}